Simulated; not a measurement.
{"formula": "TaAu3", "space_group": "Pmmn", "property": "relaxed structure and formation energy", "method": {"name": "r²SCAN", "program": "our DFT code", "known_error": "On alloys and other crystals with few anions or none in our tests, it missed measured formation enthalpies by 0.05 eV per atom and volumes by 1.5% on average. Its competing phases and elements may have used any of our builds. Put on one zero, their energies agreed within 0.13 meV per atom in nine of ten, but about one magnetic run in fifty ended in another state."}, "notes": ["A learned potential took the relaxation's first steps, and DFT finished it. No distortion of lower symmetry was looked for, except any that an order of spins or orbitals brings, so the crystal may be unstable against one.", "The values with spin–orbit coupling rest on a further run, with no atom moved. All the others leave it out. In our tests on six compounds, our DFT code and VASP differed by 0.01 eV per atom on average in the coupling's effect on the formation energy.", "The hull is built from a list of measured and predicted phases of these elements, in the same method. Most of those were relaxed by a learned potential and then loosely by DFT, which in a few left the potential's cell as it was.", "In our tests the cohesive energies of 22 transition metals missed by 0.4 eV per atom on average, and a compound carries its elements' errors in proportion.", "The states at the Fermi level are averaged over about 0.1 eV.", "A label such as Au1 counts that element's sites, in the structure's order.", "The formation energy is relative to bcc Ta and fcc Au."], "values": {"formation_energy_eV_per_atom": -0.015, "energy_above_hull_meV_per_atom": 60, "cohesive_energy_eV_per_atom": 4.57, "band_gap_eV": 0.0, "states_at_fermi_level_per_eV_per_atom": 0.32, "unenhanced_sommerfeld_coefficient_mJ_per_K2_per_mol_of_atoms": 0.75, "density_g_per_cm3": 18.58, "volume_Å3_per_atom": 17.24, "magnetic_order": "none", "formation_energy_with_spin_orbit_eV_per_atom": -0.049, "band_gap_with_spin_orbit_eV": 0.0, "states_at_fermi_level_with_spin_orbit_per_eV_per_atom": 0.32, "dimensions_of_bonding": 3, "is_polar": false, "nearest_neighbours_Å": {"Au–Au": 2.78, "Ta–Au": 2.81}, "neighbours": {"Ta": "12 Au at 2.81 to 3.04 Å [anticuboctahedron]", "Au1": "8 Au (2 at 2.78, 2 at 2.92 and 4 at 2.93 Å) and 4 Ta (2 at 2.84 and 2 at 3.04 Å) [anticuboctahedron]", "Au2": "8 Au at 2.78 to 3.06 Å and 4 Ta (1 at 2.81, 1 at 2.86 and 2 at 2.91 Å) [anticuboctahedron]"}, "lowest_mixture_of_other_formulas": [{"formula": "TaAu4", "space_group": "I4/mmm", "share_of_atoms": 0.875, "formation_energy_eV_per_atom": -0.062, "structure_is_from": "Alexandria"}, {"formula": "Ta3Au2", "space_group": "I4/mmm", "share_of_atoms": 0.125, "formation_energy_eV_per_atom": -0.172, "structure_is_by_analogy": true}], "energy_above_that_mixture_meV_per_atom": 60}, "structure": {"origin_choice": 2, "cell": {"a": 4.719, "b": 6.083, "c": 4.804}, "sites": [["Ta", "2a", 0.25, 0.25, 0.1756], ["Au", "2b", 0.25, 0.75, 0.1521], ["Au", "4e", 0.25, 0.0017, 0.6696]], "relaxed_in": "r²SCAN", "before_relaxation": {"source": "a calculated one from the Alexandria database", "space_group": "Pmmn", "origin_choice": 2, "cell": {"a": 4.761, "b": 6.128, "c": 4.856}, "sites": [["Ta", "2a", 0.25, 0.25, 0.176], ["Au", "2b", 0.25, 0.75, 0.1538], ["Au", "4e", 0.25, 0.0019, 0.6708]]}}, "notes_on_the_results": {"notes": ["Another structure of this formula, one from Alexandria in space group P4/mmm, lies 58 meV per atom below the crystal. That structure has a formation energy of −0.074 eV per atom and 17.5 Å³ per atom, and is listed with 4 atoms in its primitive cell. On its own mesh of k-points, that structure's gap is zero in r²SCAN.", "No lower state came from starting with parallel or opposed spins."]}, "run_times": {"relaxation_and_ground_state": ["The learned potential PET-MAD, first guess at the structure, which DFT may not use (8 atoms): 9 s on 4 vCPUs (AMD EPYC).", "Our DFT code, r²SCAN single point, 9 runs (8 atoms): from 12 s (72 k-points, spin-polarised) to 46 s (630 k-points) on 4 vCPUs (Intel Xeon), summing to 3.5 min.", "Our DFT code, r²SCAN single point, 4 runs (16 atoms, spin-polarised, light settings): from 15 s to 23 s (both of those: 120 k-points) on 16 vCPUs (Intel Xeon), summing to 76 s.", "Our DFT code, r²SCAN relaxation (8 atoms, 280 k-points, 5 steps): 7 s on 16 vCPUs (Intel Xeon).", "Our DFT code, r²SCAN single point with band energies (8 atoms, 336 k-points, bands at 270 k-points): 12 s on 16 vCPUs (Intel Xeon).", "Our DFT code, r²SCAN single point with density of states (8 atoms, 180 k-points, 1,440-point k-mesh for the density of states): 11 s on 16 vCPUs (Intel Xeon).", "Our DFT code, r²SCAN+SOC single point with density of states (8 atoms, 180 k-points, 1,440-point k-mesh for the density of states): 99 s on 16 vCPUs (Intel Xeon).", "Together these used 69 vCPU-minutes."]}}